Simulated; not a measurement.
{"formula": "Sr2OsO5", "space_group": "Pnma", "property": "effective masses", "method": {"name": "r²SCAN without spin–orbit coupling or phonons, as the bare bands' conductivity masses, averaged over each edge's carriers at 300 K", "program": "The DFT code and BoltzTraP2 26.3.1", "known_error": "We have no test on magnets or on bands as narrow as its holes', whose masses depend strongly on the functional, and whose real carriers often hop as small polarons."}, "notes": ["A carrier's mass is the harmonic mean over directions.", "The distance to the next band is the least at one k-point, among the states within 0.1 eV of the edge.", "The masses are averaged over magnetic domains.", "The moments are held in their order, which a real crystal may have lost at 300 K. Another order, even of nearly the same energy, can halve or double a heavy mass.", "The remaining notes are on the crystal's structure and ground state.", "The ground state's band edges weren't searched for again with spin–orbit coupling, so its gap with that may be too wide. The ground state's two gaps alone don't show whether spin–orbit coupling has inverted the bands.", "The magnetic orders were compared without spin–orbit coupling, which is strong on Os, and can change which is lowest.", "r²SCAN can choose the wrong magnetic order, or give one to a crystal that really has none."], "caution": "Some of these results are doubtful; see the notes after them.", "values": {"electron_mass_mₑ": 2.7, "electron_masses_by_direction_mₑ": {"along a": 1.6, "along b": 2.6, "along c": 10}, "electron_density_of_states_mass_mₑ": 2.9, "effective_density_of_conduction_states_at_300_K_per_cm3": 1.3e+20, "distance_to_the_next_conduction_band_of_its_spin_eV": 0.01, "hole_mass_mₑ": 5.5, "hole_masses_by_direction_mₑ": {"along a": 3.4, "along b": 5.0, "along c": 19}, "hole_density_of_states_mass_mₑ": 9.5, "effective_density_of_valence_states_at_300_K_per_cm3": 7.4e+20, "distance_to_the_next_valence_band_of_its_spin_eV": 0.0}, "structure": {"cell": {"a": 7.198, "b": 5.419, "c": 11.087}, "sites": [["Sr", "4c", 0.0121, 0.25, 0.219], ["Sr", "4c", 0.3396, 0.25, 0.9169], ["Os", "4c", 0.3253, 0.25, 0.561], ["O", "4a", 0, 0, 0], ["O", "4c", 0.2151, 0.25, 0.3969], ["O", "4c", 0.4618, 0.25, 0.7064], ["O", "8d", 0.1678, 0.0019, 0.611]], "relaxed_in": "r²SCAN", "starting_structure": "a calculated one from the Materials Cloud three-dimensional crystals database, as copied in the data set Massive Atomic Diversity"}, "ground_state": {"method": "r²SCAN", "program": "dft", "energy_above_hull_meV_per_atom": 18, "magnetic_order": "antiferromagnetic"}, "notes_on_the_results": {"notes": ["Spin–orbit coupling, which is left out, takes much of r²SCAN's gap, so the real masses may be far from these, and even several times lighter.", "The gap of these bands, 0.13 eV, is well under HSE06's, 1.16, but HSE06 can overstate the gaps of such compounds, so either may be the nearer.", "The real crystal may be a metal, without these band edges.", "The magnetic cell is twice as large as the crystal's primitive cell. That folds the bands, so the next band can be the same one, brought from another wavevector.", "A check of the slopes at some points suggests that the interpolation makes the holes about 9% too heavy.", "The remaining notes are on the crystal's structure and ground state.", "The crystal lies 18 meV per atom above another structure of this formula, one from our own calculations in space group C2/m.", "In its magnetic order, a distortion strains the crystal by up to 0.2% and shifts atoms by up to 0.06 Å, which is averaged out in the structure that is given.", "Without a U, the gap in r²SCAN of a compound with moments on an open d shell can be several times too narrow."]}, "run_times": {"this_property": ["r²SCAN single point with band energies, 9 runs (64 atoms, 48 k-points, spin-polarised): from 1.7 min (bands at 1 k-point) to 7.1 min (bands at 260 k-points) on 16 vCPUs (AMD EPYC), summing to 44 min.", "BoltzTraP2, band interpolation and Boltzmann transport (64 atoms, 24 bands, 532 irreducible k-points): 6 s on 4 vCPUs (AMD EPYC).", "Together these used 12 vCPU-hours."]}}